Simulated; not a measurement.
{"formula": "Nb3CP", "space_group": "Cmcm", "property": "relaxed structure and formation energy", "method": {"name": "r²SCAN", "program": "dft", "known_error": "On compounds other than oxides and halides in our tests, it missed measured formation enthalpies by 0.06 eV per atom and volumes by 1.6% on average. Its competing phases and elements may have used any of our builds. Put on one zero, their energies agreed within 0.13 meV per atom in nine of ten, but about one magnetic run in fifty ended in another state."}, "notes": ["A learned potential took the relaxation's first steps, and DFT finished it. No distortion of lower symmetry was looked for, except any that an order of spins or orbitals brings, so the crystal may be unstable against one.", "The hull is built from a list of measured and predicted phases of these elements, in the same method. Most of those were relaxed by a learned potential and then loosely by DFT, which in a few left the potential's cell as it was.", "In our tests the cohesive energies of 22 transition metals missed by 0.4 eV per atom on average, and a compound carries its elements' errors in proportion.", "The states at the Fermi level are averaged over about 0.1 eV.", "A label such as Nb1 counts that element's sites, in the structure's order.", "The formation energy is relative to bcc Nb, graphite and black P (measured enthalpies usually start from red P or else from white P, which lies higher).", "Our list of phases has no other structure of this formula, so none was compared."], "structure": {"cell": {"a": 3.341, "b": 10.472, "c": 8.062}, "sites": [["Nb", "4c", 0, 0.0697, 0.25], ["Nb", "8f", 0, 0.364, 0.0586], ["C", "4a", 0, 0, 0], ["P", "4c", 0, 0.745, 0.25]], "relaxed_in": "r²SCAN", "before_relaxation": {"source": "a calculated one, made by putting other elements into a structure from the Materials Project or the Crystallography Open Database and relaxing it with the learned potential PET-OMat", "space_group": "Cmcm", "cell": {"a": 3.325, "b": 10.585, "c": 8.136}, "sites": [["Nb", "4c", 0, 0.0693, 0.25], ["Nb", "8f", 0, 0.3655, 0.0593], ["C", "4a", 0, 0, 0], ["P", "4c", 0, 0.7462, 0.25]]}}, "values": {"formation_energy_eV_per_atom": -0.835, "energy_above_hull_meV_per_atom": 13, "cohesive_energy_eV_per_atom": 6.89, "band_gap_eV": 0.0, "states_at_fermi_level_per_eV_per_atom": 0.54, "unenhanced_sommerfeld_coefficient_mJ_per_K2_per_mol_of_atoms": 1.27, "density_g_per_cm3": 7.58, "volume_Å3_per_atom": 14.1, "magnetic_order": "none", "dimensions_of_bonding": 3, "is_polar": false, "nearest_neighbours_Å": {"Nb–C": 2.14, "Nb–P": 2.48}, "neighbours": {"Nb1": "2 C at 2.14 Å (140° apart), 2 P at 2.48 Å and 12 Nb at 3.08 to 3.45 Å", "Nb2": "2 C at 2.25 Å (96° apart), 3 P (2 at 2.59 and 1 at 2.74 Å) and 11 Nb at 3.00 to 3.45 Å", "C": "6 Nb (2 at 2.14 and 4 at 2.25 Å)", "P": "8 Nb (2 at 2.48, 4 at 2.59 and 2 at 2.74 Å)"}, "lowest_mixture_of_other_formulas": [{"formula": "Nb7P4", "space_group": "C2/m", "share_of_atoms": 0.44, "formation_energy_eV_per_atom": -0.972, "structure_is_from": "the Materials Project"}, {"formula": "Nb6C5", "space_group": "P3_112", "share_of_atoms": 0.44, "formation_energy_eV_per_atom": -0.702, "structure_is_by_analogy": true}, {"formula": "Nb2P", "space_group": "Pmma", "share_of_atoms": 0.12, "formation_energy_eV_per_atom": -0.931, "structure_is_from": "the Materials Project"}], "energy_above_that_mixture_meV_per_atom": 13}, "notes_on_the_results": {"notes": ["Through its 2 C and 2 P, Nb1 shares edges with 6 Nb, and corners with 12 Nb (Nb–C/P–Nb 85 to 180°). Through its 2 C and 3 P, Nb2 shares edges with 9 Nb, and corners with 13 Nb (Nb–C/P–Nb 91 to 180°).", "The relaxed crystal is itself among the listed phases, one built by analogy.", "No lower state came from starting with parallel spins."]}, "run_times": {"relaxation_and_ground_state": ["The learned potential PET-MAD, first guess at the structure, which DFT may not use (10 atoms): 12 s on 4 vCPUs (AMD EPYC).", "r²SCAN single point, 5 runs (10 atoms): from 11 s (288 k-points, spin-polarised, light settings) to 38 s (600 k-points) on 4 vCPUs, summing to 95 s.", "r²SCAN relaxation, 2 runs (10 atoms): 16 s (288 k-points, 5 steps) and 16 s (600 k-points, 4 steps) on 4 vCPUs (AMD EPYC).", "r²SCAN single point with band energies (10 atoms, 324 k-points, bands at 274 k-points): 6 s on 16 vCPUs (AMD EPYC 9R45).", "Together these used 11 vCPU-minutes."]}}